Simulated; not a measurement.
{"formula": "RbCuThTe3", "space_group": "Cmcm", "property": "band gap", "method": {"name": "HSE06, without phonons or spin–orbit coupling, but for the values that name the coupling", "program": "dft", "known_error": "In our tests on 80 compounds of Cu or Ag, HSE06 missed the measured gap by 0.35 eV on average, and was usually too narrow."}, "notes": ["The change that spin–orbit coupling makes to the gap is from HSE06 made self-consistent with it.", "Coordinates of k are in the reciprocal axes of the conventional cell."], "values": {"band_gap_eV": 1.69, "gap_type": "indirect", "valence_top_at": "Γ", "conduction_bottom_at": "zone-boundary point k = (0, 1, 0)", "least_direct_gap_eV": 1.79, "least_direct_gap_at": "zone-boundary point k = (0, 1, 0)", "band_gap_with_spin_orbit_eV": 1.52, "least_direct_gap_with_spin_orbit_eV": 1.62}, "structure": {"cell": {"a": 4.427, "b": 15.89, "c": 11.613}, "sites": [["Rb", "4c", 0, 0.2551, 0.25], ["Cu", "4c", 0, 0.5317, 0.25], ["Th", "4a", 0, 0, 0], ["Te", "4c", 0, 0.9342, 0.25], ["Te", "8f", 0, 0.3701, 0.5668]], "relaxed_in": "r²SCAN+rVV10", "starting_structure": "a calculated one from the Alexandria database"}, "ground_state": {"method": "r²SCAN+rVV10", "program": "dft", "energy_above_hull_meV_per_atom": 0, "band_gap_eV": 1.32, "band_gap_with_spin_orbit_eV": 1.22, "magnetic_order": "none"}, "run_times": {"this_property": ["HSE06 single point with band energies (12 atoms, 48 k-points, bands at 1 k-point): 42 s on 32 vCPUs (Intel Xeon).", "HSE06 single point (12 atoms, 12 k-points): 16 s on 16 vCPUs (Intel Xeon).", "HSE06+SOC single point (12 atoms, 12 k-points): 3.0 min on 16 vCPUs (Intel Xeon).", "Together these used 75 vCPU-minutes."]}}